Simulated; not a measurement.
{"formula": "FePO4", "space_group": "P2_1/c", "property": "Bader charges", "method": {"name": "r²SCAN+U (U = 2.5 eV on Fe), with Bader's analysis of the density", "program": "our DFT code", "known_error": "In our tests on over 100 crystals, our DFT code's and VASP's mean charges of an element differed by 0.01 e in the median, and by about 0.3 e at most, in perchlorates, where our DFT code's match a calculation with all the electrons."}, "notes": ["A Bader charge is not an oxidation state: in a salt it's usually smaller, and in an alloy it also counts how the atoms share the space.", "Our own script averages the atoms' charges, and gives any maximum of the density on a bond between two like atoms of a non-metal or metalloid to those atoms.", "The remaining notes are on the crystal's structure and ground state.", "A real form can lie above another if it is made at high pressure or temperature. DFT can also misrank two forms, as r²SCAN puts rutile above anatase, and hcp Co above bcc.", "In our tests on oxides, the gap in r²SCAN with a U missed measured ones by 0.5 eV on average, and was about as often too wide as too narrow.", "r²SCAN+U can choose the wrong magnetic order, or give one to a crystal that really has none."], "caution": "The crystal's structure or ground state is in some doubt; see the notes after the results.", "values": {"mean_charges_e": {"Fe": 2.02, "P": 3.91, "O": -1.48}, "mean_basin_volumes_Å3": {"Fe": 8.9, "P": 2.8, "O": 16.3}}, "structure": {"cell": {"a": 5.546, "b": 7.476, "c": 9.274, "beta": 120.07}, "sites": [["Fe", "4e", 0.1715, 0.1919, 0.0603], ["P", "4e", 0.1852, 0.5435, 0.2715], ["O", "4e", 0.0138, 0.1395, 0.3891], ["O", "4e", 0.0462, 0.5253, 0.3829], ["O", "4e", 0.2455, 0.145, 0.737], ["O", "4e", 0.4527, 0.6505, 0.3716]], "relaxed_in": "r²SCAN+U (U = 2.5 eV on Fe)", "starting_structure": "a measured one from the Crystallography Open Database"}, "ground_state": {"method": "r²SCAN+U", "program": "our DFT code", "energy_above_hull_meV_per_atom": 11, "magnetic_order": "antiferromagnetic"}, "notes_on_the_results": {"notes": ["The basins leave out 8% of the cell, where the density is under 0.001 electrons per bohr³.", "The remaining notes are on the crystal's structure and ground state.", "The crystal lies 11 meV per atom above another structure of this formula, one from the Materials Project in space group P-1."]}, "run_times": {"this_property": ["Our DFT code, r²SCAN+U single point with Bader charges (48 atoms, 64 k-points, spin-polarised): 97 s on 16 vCPUs (Intel Xeon)."]}}